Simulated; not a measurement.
{"formula": "Ca2N2S", "space_group": "C2/c", "property": "lattice thermal conductivity", "of": {"temperature_K": 300}, "method": {"name": "the phonons' Boltzmann equation with three-phonon, four-phonon and isotope scattering but none by spins, and wave-like tunnelling between branches, on forces from r²SCAN", "program": "The DFT code, phono3py 4.13 and FourPhonon 1.3, with our own scripts for the force constants", "known_error": "In our tests near 300 K, some in PBEsol, crystals that were too anharmonic for this method or had imaginary modes came out at 0.3 to 4 times the measured value."}, "notes": ["The crystal is taken as perfectly ordered, and any mixing of its elements on one kind of site, as in a solid solution, would usually lower the conductivity, and greatly if their masses differ widely.", "Wavevectors q are in the reciprocal axes of the conventional cell.", "The remaining notes are on the crystal's structure and ground state.", "r²SCAN can choose the wrong magnetic order, or give one to a crystal that really has none."], "caution": "Some of these results are doubtful; see the notes after them.", "values": {"conductivity_W_per_m_K": null}, "structure": {"cell": {"a": 13.228, "b": 3.955, "c": 6.819, "beta": 103.33}, "sites": [["Ca", "8f", 0.1297, 0.2848, 0.1379], ["N", "8f", 0.2276, 0.1404, 0.5407], ["S", "4e", 0, 0.7678, 0.25]], "relaxed_in": "r²SCAN", "starting_structure": "a calculated one from the Alexandria database"}, "ground_state": {"method": "r²SCAN", "program": "dft", "energy_above_hull_meV_per_atom": 39, "magnetic_order": "antiferromagnetic"}, "notes_on_the_results": {"notes": ["The conductivity isn't settled, since the calculation gives its phonons a mean width of 10.4% of their frequencies, which is too wide for the method, whose limit is 8%. That width may be the method's error, since the crystal has stiff bonds, with phonons up to 1534 cm⁻¹, and where such bonds swing, as in a molecular ion, this method can overstate four-phonon scattering. Without four-phonon scattering, whose calculated rates are unsure once they are so high, the mean width would be 2.5%. The fitted force constants give no imaginary phonon.", "The solution itself came to 1.42 W/(m K), as a mean over directions. That and the figures below may be far off, and count as no values. In our tests, crystals that were too anharmonic mostly came out at 0.4 to 0.9 times their measured conductivities, but CuI at 4 times. The force constants were fitted to the forces in 70 randomly displaced supercells, without the long-range forces of Born charges, which couldn't be calculated.", "By direction, the solution came to 1.60 W/(m K) along a, 1.31 along b and 1.32 along c, and its principal values are 1.31, 1.32 and 1.64. The lowest lies along b.", "The forces are those of the antiferromagnetic state that was calculated, at 0 K. Its spins then have less symmetry than the crystal, so the fit averages the force constants over their domains, and misses the harmonic forces by 2.6%. Heat that the spins carry is left out, and so is their scattering of phonons. That scattering would lower the lattice's part, above all where the spins are disordered. In our test at 300 K, MnF₂, MnO and MnTe, and NiO and Fe₂O₃ with a U, came out at 0.7 to 1.4 times their measured conductivities, but Cr₂O₃ at 3.4 times.", "The heat capacity is 2.03 MJ/(m³ K). In displacements as large as classical thermal motion's, the cubic forces are 19% of the harmonic ones. The strongest bonds set that figure, which says little of a loosely held atom. Over all the modes, most of which carry little heat, the phonons' widths are on average 10.4% of their frequencies, and would be 2.5% without four-phonon scattering. Four-phonon collisions make 47% of the scattering of those that carry the heat.", "Half of the heat is carried by phonons below 71 cm⁻¹, and nine tenths below 198, in a spectrum that reaches 1534 and whose widest gap runs from 419 to 1449. Half is carried by free paths of over 4.8 nm, in modes that hold 1.2% of the heat capacity. Half is carried by phonons that are faster than 3.4 km/s, and half by those that live longer than 1.3 ps. These medians follow whichever modes still carry the heat, so more scattering can raise them.", "By frequency, in steps of 50 cm⁻¹ from zero, the shares of the heat are 29, 40, 12, 10, 3 and 4%, with 3% above 300. By branch, counted from the lowest at each wavevector, the first 6 carry 19, 28, 24, 3, 2 and 2%, and the other 24 together 23%.", "These are the 8 modes with the largest shares of the heat on this mesh of 910 wavevectors, each with its number of equivalent wavevectors, its frequency, speed and lifetime, and their joint share: branch 3 at q = (1/5, 0, 0), ×2, 34 cm⁻¹, 6.7 km/s, 16 ps, 5.8%; branch 3 at q = (0, 1/13, 1/7), ×4, 59 cm⁻¹, 6.0 km/s, 2.4 ps, 1.6%; branch 3 at q = (0, 1/13, 0), ×2, 39 cm⁻¹, 5.8 km/s, 4.1 ps, 1.5%; branch 1 at q = (1/5, 1/13, 0), ×4, 26 cm⁻¹, 4.3 km/s, 4.4 ps, 1.4%; branch 3 at q = (1/5, 1/13, 0), ×4, 54 cm⁻¹, 6.3 km/s, 2.1 ps, 1.4%; branch 2 at q = (0, 0, 1/7), ×2, 27 cm⁻¹, 3.9 km/s, 7.7 ps, 1.3%; branch 2 at q = (1/5, 1/13, 0), ×4, 31 cm⁻¹, 4.1 km/s, 4.6 ps, 1.3%; branch 3 at q = (2/5, 0, 0), ×2, 67 cm⁻¹, 6.5 km/s, 4.6 ps, 1.3%. The modes nearest Γ also stand for the longer waves that the mesh misses, so their shares, and those of the lowest frequencies, depend on the mesh. The four-phonon rates are sampled at random, so the lifetime and share of a mode that is scattered mostly that way can be far off.", "It would be 93% higher without four-phonon scattering, the same with one isotope of each element, and the same by relaxation times, which treat every collision as resisting the flow. Tunnelling between modes gives 34% of it, or 0.48 W/(m K), which is left out of the shares of the heat above. Our own correction for the longest sound waves, which phono3py's mesh samples poorly, gives 7% of the conductivity. In grains of 100 nm, whose walls scatter every phonon, it is 1.32 W/(m K), or 93% as much. That includes 0.48 W/(m K) of tunnelling, which was calculated again with the walls' scattering added to the modes' widths. Of the heat in those grains, tunnelling aside, half is carried below 78 cm⁻¹ and nine tenths below 205, and the lowest three branches carry 67%. With tunnelling, the conductivity within such a grain is 1.47 W/(m K) along a, 1.25 along b and 1.24 along c. Tunnelling isn't calculated again for the mean values without four-phonon scattering and with one isotope of each element, but is held at 0.48 W/(m K).", "By the fitted force constants, the lowest optical mode at Γ is 108 cm⁻¹, with 87% of its kinetic energy on Ca; and the lowest mode of the waves that double the cell, at the zone-boundary point q = (1, 0, 0), is 66 cm⁻¹, with 74% of its kinetic energy on Ca and 22% on S. A mode can be low because its atoms are heavy, so these shares needn't show which atom is held most loosely.", "At 300 K its phonons are strongly damped. Heat then also shifts their frequencies, which is left out, and can change the value by a third or more. The widths and the four-phonon share may be too high, and the conductivity too low, since the crystal has stiff bonds, with phonons up to 1534 cm⁻¹, and where such bonds swing, as in a molecular ion, this method can overstate four-phonon scattering.", "A separate calculation of its harmonic spectrum, by frozen waves, found no imaginary mode at its own wavevectors.", "The remaining notes are on the crystal's structure and ground state.", "In its magnetic order, a distortion shifts atoms by up to 0.03 Å, which is averaged out in the structure that is given.", "Where a spin is spread over several atoms, as here, the gap in r²SCAN was typically about half of HSE06's in our tests."]}, "run_times": {"this_property": ["Drawing of randomly displaced supercells: 1 s on 4 vCPUs (AMD EPYC).", "r²SCAN single point, 74 runs (spin-polarised): from 10 s (60 atoms, 4 k-points) to 1.7 min (100 atoms, 9 k-points) on 16 vCPUs, summing to 40 min.", "PBEsol single point (20 atoms, 36 k-points, spin-polarised): 32 s on 4 vCPUs (Intel Xeon).", "PBEsol relaxation, 3 runs (20 atoms, spin-polarised): from 27 s (72 k-points, 8 steps) to 56 s (280 k-points, 2 steps) on 16 vCPUs (Intel Xeon), summing to 1.9 min.", "PBEsol single point with band energies, 5 runs (20 atoms, 280 k-points, spin-polarised): from 79 s (bands at 75 k-points) to 3.5 min (bands at 204 k-points) on 16 vCPUs (Intel Xeon), summing to 11 min.", "phono3py and FourPhonon, phonon Boltzmann transport with three-phonon scattering and randomly sampled four-phonon processes, after a fit of force constants to given forces (10 atoms, 910 three-phonon q-points): 2.2 min on 16 vCPUs (AMD EPYC).", "Together these used 15 vCPU-hours."]}}